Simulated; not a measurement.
{"formula": "Ca3BiP", "space_group": "P2_1/m", "property": "refractive index and optical absorption", "method": {"name": "r²SCAN+rVV10 by independent particles, moved to HSE06's gap, without excitons, local fields, phonons or spin–orbit coupling", "program": "dft", "known_error": "In our tests on 54 crystals with direct gaps over 1.2 eV, it missed the refractive index measured below the gap by 3% on average, while Abbe numbers were about a quarter too high, and absorption near the edge was often only half the measured."}, "notes": ["If p, d or f levels of Bi form a band edge, spin–orbit coupling mixes them, which can brighten a weak or forbidden transition, though not one that parity forbids, and can shrink the spread between polarisations."], "caution": "Some of these results are doubtful; see the notes after them.", "values": {"refractive_index_at_long_wavelengths": 2.98, "electronic_permittivity": 8.87, "refractive_index_at_589_nm": 3.7, "refractive_index_at_589_nm_by_polarisation": {"along b": 3.23, "at 34° from a": 3.76, "at 40° from c": 4.07}, "birefringence_at_long_wavelengths": 0.103, "birefringence_at_589_nm": 0.839, "abbe_number": null, "onset_of_direct_absorption_at_1_per_μm_eV": 1.24, "onset_above_band_gap_eV": 0.46, "onset_of_direct_absorption_at_10_per_μm_eV": 1.97, "direct_absorption_at_589_nm_per_μm": 15, "efficiency_of_an_ideal_solar_cell_0.5_μm_thick_by_direct_absorption_percent": 19.2}, "structure": {"cell": {"a": 8.466, "b": 4.387, "c": 8.54, "beta": 95.94}, "sites": [["Ca", "2e", 0.0724, 0.25, 0.3338], ["Ca", "2e", 0.3119, 0.25, 0.9625], ["Ca", "2e", 0.6352, 0.25, 0.3824], ["Bi", "2e", 0.6426, 0.25, 0.7721], ["P", "2e", 0.1517, 0.25, 0.6655]], "relaxed_in": "r²SCAN+rVV10", "starting_structure": "a calculated one from the Alexandria database"}, "ground_state": {"method": "r²SCAN+rVV10", "program": "dft", "energy_above_hull_meV_per_atom": 75, "magnetic_order": "none"}, "notes_on_the_results": {"notes": ["Every transition is moved up by 0.17 eV, which makes the least direct gap 0.81 eV, as in HSE06. The band gap in HSE06 is 0.78 eV, and without phonons nothing is absorbed between the two.", "The transition across r²SCAN+rVV10's least direct gap, at Γ, is forbidden or nearly so: its Kane energy 2|p|²/m is under 0.01 eV. The first transition at that point whose mean Kane energy is 1 eV or more lies 0.45 eV higher.", "Direct absorption that is under 1 per μm, but can still matter in a thick piece, begins at the least direct gap of 0.81 eV.", "Some polarisation reaches 1 per μm at 1.02 eV, and at 1.74 eV all of them do, a spread of 0.72 eV. The first polarisation lies along b and the last nearly perpendicular to the ab plane, 90° apart.", "Up to 8 eV, the mean ε₂, smoothed by 0.1 eV, has peaks of 2.8 at 1.4 eV and 13 at 3.0 eV.", "Light of 589 nm lies above the direct gap, so the index there is the real part of a complex one, which we haven't tested and which can change fast with the wavelength. The mean index rises by 0.0721 from 656 to 486 nm, for an Abbe number of 37.6, which doesn't count, since the crystal absorbs at or near those wavelengths.", "Sunlight (AM1.5G) offers 55.7 mA/cm² above the band gap of 0.78 eV, of which a film 500 nm thick on a mirror, with no reflection at its front, absorbs 42.5. With only the radiative loss of a perfect absorber with that gap, a film's efficiency would be 19.2%.", "Spin–orbit coupling, which is left out, narrows the least direct gap by 0.14 eV, and may move the onsets by as much.", "The onsets share the error of HSE06's gap. In our tests on 27 semiconductors to which it gave under 1 eV, HSE06 missed the measured gap by 0.2 eV on average.", "The remaining notes are on the crystal's structure and ground state.", "The crystal lies 75 meV per atom above another structure of this formula, one from OQMD in space group Pnma.", "Spin–orbit coupling narrows the gap in r²SCAN+rVV10 little, if at all. In our tests on such compounds of Pb, Bi or Po, that gap was typically 20 to 30% narrower than HSE06's, which may itself be too wide."]}, "run_times": {"this_property": ["HSE06 single point with band energies (10 atoms, 54 k-points, bands at 5 k-points): 51 s on 16 vCPUs (Intel Xeon).", "r²SCAN+rVV10 single point with independent-particle optics (10 atoms, 108 k-points, 136 bands, k·p interpolation between the k-points): 2.1 min on 4 vCPUs (Intel Xeon).", "r²SCAN+rVV10 single point with independent-particle optics (10 atoms, 108 k-points, 1 k-point for the optics, 47 empty bands): 71 s on 4 vCPUs (Intel Xeon).", "Together these used 27 vCPU-minutes."]}}